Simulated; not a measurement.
{"formula": "RbNa3Ag2Sb2", "space_group": "Pm", "property": "orbital make-up of the electronic states", "method": {"name": "r²SCAN+rVV10, with Löwdin's projections of the states", "program": "our DFT code", "known_error": "In our tests on 61 crystals, our DFT code and VASP agreed within 0.05 eV on a centre and 1 point on a share nine times in ten, but another choice of orbitals often changes a share by 10 to 60% of itself, and typically moves a centre by 0.1 eV, or by 0.3 for an early metal's d and 0.7 for a metal's p."}, "notes": ["Our DFT code projects the states on free atoms' orbitals, made orthogonal by Löwdin's method, and our own script averages over energy, so counts and shares are approximate.", "A shell's centre is the mean energy of the middle 80% of its filled states, over all its element's atoms, and its marks are the means around their 10% and 90% points. Its count includes its share of the bonds, so a formally empty shell has one too.", "Energies are from the valence-band top, and states are counted down to −12 eV, or −17 for Rb 4p, Sb 5s and Sb 5p. A shell may have gaps between its marks, so its centre is a mean and needn't be a level. Weight in a distant band can pull a mark far out, and the centre too.", "The shares of the highest filled and the lowest empty state are means over any states that are degenerate with them. Those within 0.3 eV can differ, since a flatter band nearby can outweigh that state.", "These states are calculated without spin–orbit coupling, which would split Rb 4p and Sb 5p.", "The remaining notes are on the crystal's structure and ground state.", "Without spin–orbit coupling, a narrow gap in r²SCAN+rVV10 of a compound of Sb, Te, Hg or Tl can be too wide as well as too narrow."], "caution": "Some of these results are doubtful; see the notes after them.", "values": {"filled_shells": {"Rb 4p": {"electrons_per_atom": 6.0, "centre_eV": -11.52, "lower_mark_eV": -11.6, "upper_mark_eV": -11.4}, "Ag 4d": {"electrons_per_atom": 9.9, "centre_eV": -4.17, "lower_mark_eV": -4.8, "upper_mark_eV": -3.5}, "Sb 5s": {"electrons_per_atom": 1.7, "centre_eV": -8.36, "lower_mark_eV": -8.9, "upper_mark_eV": -5.2}, "Sb 5p": {"electrons_per_atom": 4.5, "centre_eV": -1.16, "lower_mark_eV": -3.5, "upper_mark_eV": -0.3}}, "shares_within_0.3_eV_of_the_valence_band_top_percent": {"Sb 5p": 82, "Ag 4d": 7, "the rest": 10}, "shares_within_0.3_eV_of_the_conduction_band_bottom_percent": {"Sb 5p": 9, "Sb 5s": 5, "Ag 4d": 2, "the rest": 85}, "shares_of_the_highest_filled_state_percent": {"Sb 5p": 62, "Ag 4d": 19, "the rest": 19}, "shares_of_the_lowest_empty_state_percent": {"Sb 5s": 7, "Sb 5p": 3, "Ag 4d": 2, "the rest": 88}}, "structure": {"cell": {"a": 5.911, "b": 5.776, "c": 6.896, "beta": 101.52}, "sites": [["Rb", "1a", 0, 0, 0], ["Na", "1a", 0.3812, 0, 0.6644], ["Na", "1b", 0.1094, 0.5, 0.3595], ["Na", "1b", 0.7534, 0.5, 0.676], ["Ag", "2c", 0.5636, 0.2531, 0.19], ["Sb", "1a", 0.8316, 0, 0.4757], ["Sb", "1b", 0.3186, 0.5, 0.8865]], "relaxed_in": "r²SCAN+rVV10", "starting_structure": "a calculated one from the Open Quantum Materials Database"}, "ground_state": {"method": "r²SCAN+rVV10", "program": "our DFT code", "energy_above_hull_meV_per_atom": 40, "magnetic_order": "none"}, "notes_on_the_results": {"notes": ["The highest energy at which Rb 4p holds most of the states is −11.48 eV, and the next band begins 2.35 eV above that.", "The rest of the states lies in shells that aren't named, such as most elements' outer s, or in no orbital, as between the atoms. At the conduction-band bottom it is so large that the named shells are a poor description. Most metals' empty p shells aren't projected on, so their neighbours' counts and shares take in part of that weight."]}, "run_times": {"this_property": ["Our DFT code, r²SCAN+rVV10 single point with density of states (8 atoms, 5×5×5 k-mesh, 800-point k-mesh for the density of states): 88 s on 16 vCPUs (Intel Xeon)."]}}